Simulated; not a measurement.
{"property": "capture of carriers at a defect's level", "host": "silicon", "formula": "Si", "space_group": "Fd-3m", "defect": "Au on a site of Si next to an interstitial Li", "symbol": "Au_Si–Li_i", "level": "(-1/-2)", "series": ["Capture at the levels of Au_Si–Li_i in silicon", "Capture at the (-1/-2) level of Au_Si in silicon, alone and with a neighbouring defect", "Capture at the (-1/-2) level of Li_i in silicon, alone and with a neighbouring defect"], "method": "Every value is calculated by DFT, and not measured, in our plane-wave PAW DFT code. Each is under its method's name: the screened hybrid HSE06; DD-r²SCAN, which is r²SCAN with a share of 1/ε∞ = 0.089 of unscreened exact exchange; the middle-range hybrid HISS; or plain r²SCAN, whose gap is too narrow. The cell has 216 sites, on r²SCAN's lattice, with a shifted 2×2×2 k-mesh and smooth cutoffs centred on 330 eV (HSE06 and HISS) and 420 eV (DD-r²SCAN and r²SCAN). Each charge's start came from a search of many sites, shapes and spins in r²SCAN and HSE06, on an earlier build. HSE06 relaxed those starts. To find two states that a downhill path joins, one charge's structure is then given the other charge and relaxed. Each method relaxed both states at those spins, and followed each along the line through the minima, with closed shells kept unpolarised. Lower electronic states were searched for at both minima's structures, and not at the other points. The points take a looser SCF tolerance than the default, which moved a test's energy by under 0.2 meV. Where the carrier leaves its orbital on the defect, the difference of the two curves is extended as a straight line. Levels have Kumagai and Oba's correction (Phys. Rev. B 89, 195205), and count from that method's own band edges. Cross-sections follow Alkauskas, Yan and Van de Walle (Phys. Rev. B 90, 075202), on each method's anharmonic curves. All take HSE06's electron–phonon coupling with the bands within 26 meV of the edge, uncorrected for the cell's charge, and a point charge's Sommerfeld factor at HSE06's harmonic mean mass. That analysis is by our own code. There is no spin–orbit coupling, dispersion term, vibrational entropy or narrowing of the gap by vibrations.", "lab_check": {"result": "This kind missed most of the marks that were set before it was compared with measurements. Only its levels passed. The figures are HSE06's, mostly for Si, Ge and GaN, and no gate oxide or silicon nitride was checked.", "levels": "Passed in HSE06 and DD-r²SCAN, and missed in the other two. 55 of 57 were found, and missed by 0.13 eV on average (10% of the gap), and by up to 0.67. DD-r²SCAN's missed by 0.13, HISS's by 0.18 and r²SCAN's by 0.28. Differences within a host missed by 0.14 eV, which is 90% of their mean size, though those over 0.2 eV had the right sign in 93% of pairs. The only three in oxides (Ga₂O₃ and ZnO) were all about 0.4 eV too shallow (34 to 71% of their depth). HSE06's gaps of GaN and AlN are 8% too narrow, and the other hybrids' 5 to 16% too wide. Oxides' gaps may be further off.", "relaxation_energies": "Missed. 20 were too large by 0.17 eV on average (53% of the measured mean), as an offset and not a factor, and the other hybrids' were larger still. In GaN about 0.07 eV of that comes from how the measured ones are defined. Changes within a host were good to 28%, and those over 0.1 eV had the right sign in 96% of pairs. Ten phonon energies were 37% too low, largely as they leave out the ions beyond the cell.", "light": "Missed. All 16 energies were too low, by 0.45 eV on average (17%; DD-r²SCAN's missed by 12% and HISS's by 11%) and by up to 1.3 in ZnO, though changes over 0.2 eV within a host all had the right sign. Ten widths in GaN were within 11% on average, but their order was unreliable.", "cross_sections": "Missed badly. 30 of 44 got a value. The 16 that release under three times their relaxation energy were off by a median factor of 10, and by up to 10⁵. The other 14 were off by a median factor of about 6,000, and by up to 10¹⁰ or more, nearly all too low, as were all 7 at attractive centres.", "barriers": "Missed. The cross-sections' own had a value for only 11, which missed by 0.02 eV on average, or as much as their size. Of the 16 classical barriers on the curves, 8 were under 0.1 eV, and the rest were 0.12 to 2.3 eV. So a high barrier or a small cross-section here doesn't show that the real capture is slow."}, "known_error": "A random sample, of 69 levels of 25 defects, was repeated in HSE06 in a cell about twice as large, at one k-point. In gaps over 2 eV the levels moved by 0.3% of the gap on average, the relaxation energies by 1.5% of their mean and the barriers by 5% of theirs. In narrower gaps those were 1.3%, 7% and 27%, the last mostly in a few cases. Cross-sections typically moved under twofold, but at worst by over 10⁵ (in Ge). By the later, fuller set of those repeats, about one in nine distances between the minima, and one in seven Huang–Rhys factors, moved by 10% or more. Searching 26 crossings in all coordinates changed their barriers by about 20% of their mean, and lowered 5 by over 0.1 eV. In a small cell, VASP's HSE06 repeated 172 sums of the two relaxation energies to 0.3% of their mean in the wider gaps, and to 0.5% in the narrower. In one more it ended in another electronic state, and was 55% higher. A barrier that rests on an extended curve is rough. Searching 61 defects again, with three times the random moves, found a lower state at 7 of their 183 stable charges (4%).", "definitions": "Q is the mass-weighted distance along the straight line from the higher charge's minimum (x = 0) to the lower's (x = 1). A charge's relaxation energy is its energy at the other's structure above its own minimum. Its phonon energy is from the cell's curvature along Q about that minimum, and its Huang–Rhys factor counts the phonons in its relaxation. A barrier on the curves is the least classical energy at which the two states meet, with the carrier at its band's edge. Tunnelling or a crossing off the line can make a real activation energy far lower, and a repulsive centre's field adds to it. Marcus's is (released − λ)²/4λ, for the mean relaxation energy λ, where the two are within twofold. A capture is inverted if it releases more than the final charge's relaxation energy. Light's energies are vertical ones, between the level and that band's edge. They're given where they lie in the gap and both charges keep the carrier on the defect, and don't show that it glows. A width is at half height, for a Gaussian. It takes one vibration along the line for all those in the cell, and so is narrower than they would give wherever soft and stiff ones both take part. A cross-section is for direct capture by many phonons alone, into one final structure, and is the coefficient over √(3kT/m), with the density-of-states mass. It leaves out capture through excited or hydrogen-like states, other vibrations, Auger capture and light, so a real one can be far larger. The carrier is taken to be in its band, though many oxides trap holes by themselves. A host's atom between the sites, with an empty site beside it, has sometimes just swung aside by about 1 Å, with its bonds whole. A small v is a vacancy.", "notes_with_values_in_HSE06_unless_they_name_another_method": ["Some of these results are doubtful; see the notes after them."], "band_gap_eV": {"HSE06": 1.14, "DD-r²SCAN": 1.15, "HISS": 1.42, "r²SCAN": 0.77}, "level_above_valence_band_eV": {"HSE06": 1.12, "DD-r²SCAN": 1.12, "HISS": 1.33, "r²SCAN": 0.91}, "distance_between_the_minima_u½Å": {"HSE06": 1.67, "DD-r²SCAN": 1.64, "HISS": 1.73, "r²SCAN": 1.25}, "longest_move_of_an_atom_Å": {"HSE06": 0.09, "DD-r²SCAN": 0.08, "HISS": 0.08, "r²SCAN": 0.07}, "states": [{"charge": -1, "net_spin_μB": 1, "structure_in_HSE06": "One Li lies between the sites, with 1 Au at 2.43 Å and 9 Si at 2.47 to 2.78 Å. One Au lies on a 4-fold site of Si, with 4 Si at 2.35 to 2.44 Å and 1 Li at 2.43 Å. Those two atoms are 2.43 Å apart.", "relaxation_energy_eV": {"HSE06": 0.1, "DD-r²SCAN": 0.1, "HISS": 0.12, "r²SCAN": 0.06}, "phonon_energy_meV": {"HSE06": 18, "DD-r²SCAN": 18, "HISS": 19, "r²SCAN": 20}, "Huang_Rhys_factor": {"HSE06": 5.7, "DD-r²SCAN": 5.5, "HISS": 6.4, "r²SCAN": 3.2}}, {"charge": -2, "net_spin_μB": 0, "structure_in_HSE06": "One Li lies between the sites, with 1 Au at 2.40 Å and 9 Si at 2.48 to 2.75 Å. One Au lies on a 4-fold site of Si, with 4 Si at 2.34 to 2.40 Å and 1 Li at 2.40 Å. Those two atoms are 2.40 Å apart.", "relaxation_energy_eV": {"HSE06": 0.1, "DD-r²SCAN": 0.1, "HISS": 0.12, "r²SCAN": 0.07}, "phonon_energy_meV": {"HSE06": 18, "DD-r²SCAN": 18, "HISS": 18, "r²SCAN": 20}, "Huang_Rhys_factor": {"HSE06": 5.8, "DD-r²SCAN": 5.6, "HISS": 6.4, "r²SCAN": 3.7}}], "electron_capture": {"reaction": "Au_Si–Li_i(-1) + e⁻ → Au_Si–Li_i(-2)", "centre": "repulsive", "energy_released_eV": {"HSE06": 0.02, "DD-r²SCAN": 0.03, "HISS": 0.09, "r²SCAN": -0.14}, "barrier_rests_on_an_extended_curve_in": "r²SCAN", "barrier_on_the_curves_eV": {"HSE06": 0.02, "DD-r²SCAN": 0.01, "HISS": 0.0, "r²SCAN": 0.18}, "Marcus's_barrier_eV": {"HSE06": 0.02, "DD-r²SCAN": 0.01, "HISS": 0.0, "r²SCAN": 0.16}, "absorbed_light_that_frees_the_carrier_eV": {"HSE06": 0.13, "DD-r²SCAN": 0.13, "HISS": 0.21}, "direct_multiphonon_cross_section_at_300_K_cm²": {"HSE06": 1.3e-17, "DD-r²SCAN": 1.1e-17, "r²SCAN": 4.8e-19}, "its_range_among_the_hybrids_in_decades": 0.1, "in_HSE06": {"coupling_eV_per_u½Å": 0.012, "coupling_taken_at": "Au_Si–Li_i(-1)", "Sommerfeld_factor_at_300_K": 0.034, "coefficient_at_300_K_cm³_per_s": 2.6e-10, "cross_section_cm²": {"150 K": 4e-18, "450 K": 1.8e-17}, "its_activation_energy_near_300_K_eV": 0.03}}, "hole_capture": {"reaction": "Au_Si–Li_i(-2) + h⁺ → Au_Si–Li_i(-1)", "centre": "attractive", "energy_released_eV": {"HSE06": 1.12, "DD-r²SCAN": 1.12, "HISS": 1.33, "r²SCAN": 0.91}, "barrier_rests_on_an_extended_curve_in": "HSE06, DD-r²SCAN, HISS and r²SCAN", "barrier_on_the_curves_eV": {"HSE06": "2.4 to over 2.5, by where the extension begins", "DD-r²SCAN": "over 2.5", "HISS": "over 2.5", "r²SCAN": "over 2.5"}, "Marcus's_barrier_eV": {"HSE06": "over 2.5", "DD-r²SCAN": "over 2.5", "HISS": "over 2.5", "r²SCAN": "over 2.5"}, "emitted_light_eV": {"HSE06": 1.01, "DD-r²SCAN": 1.02, "HISS": 1.21}, "its_width_at_0_K_eV": {"HISS": 0.11}, "doubts_on_the_cross_section": "An attractive centre often captures much faster through its hydrogen-like states.", "direct_multiphonon_cross_section_at_300_K_cm²": {"DD-r²SCAN": "under 1e-24", "HISS": "under 1e-24", "r²SCAN": "under 1e-24"}, "in_HSE06": {"coupling_eV_per_u½Å": 0.012, "coupling_taken_at": "Au_Si–Li_i(-1)", "Sommerfeld_factor_at_300_K": 14.0}}, "agreement_between_methods": {"the_level_lies": {"in the gap's upper half": "HSE06, DD-r²SCAN and HISS", "outside the gap": "r²SCAN"}, "the_lower_barrier_on_the_curves_is": {"the electron's": "DD-r²SCAN, HISS and r²SCAN"}, "the_electron's_capture_is": {"not inverted": "HSE06, DD-r²SCAN, HISS and r²SCAN"}, "the_hole's_capture_is": {"inverted": "HSE06, DD-r²SCAN, HISS and r²SCAN"}, "range_of_λ_among_the_hybrids_as_percent_of_its_mean": 17}, "atoms_in_HSE06": {"orbital_that_takes_the_carrier": "By Löwdin's projections at x = 0.5 and one k-point, which can make like atoms differ, it has 32% on Si4 (mostly p), 12% on Au1 (mostly d) and 10% on Si3 (mostly p), and 9% on the half of the atoms that is furthest from the defect.", "bonds_and_near_distances_that_change_most_Å_from_-1_to_-2": ["Si8–Li1 2.706 → 2.753", "Si4–Au1 2.441 → 2.397", "Li1–Au1 2.434 → 2.399", "Si4–Li1 2.720 → 2.691", "Si11–Si3 2.357 → 2.330", "Si10–Li1 2.779 → 2.753"], "columns": "atom | place at x = 0, in Å from the defect's middle | move to x = 1, in Å | moments at x = 0 and 1, in μB", "nearest_atoms": ["Au1 | -0.71 -0.69 0.71 | 0.04 -0.06 -0.03 | 0.20 0.00", "Li1 | 0.71 0.69 -0.71 | 0.00 -0.06 0.00 | 0.01 0.00", "Si1 | -2.02 -2.15 2.02 | -0.01 0.05 0.01 | 0.02 0.00", "Si2 | -1.98 0.66 -0.82 | 0.00 0.01 0.08 | 0.04 0.00", "Si3 | 0.83 0.66 1.98 | -0.09 0.02 0.00 | 0.06 0.00", "Si4 | 0.74 -2.03 -0.72 | 0.01 -0.03 -0.02 | 0.20 0.00", "Si5 | -0.69 2.10 -2.18 | -0.01 -0.02 0.03 | 0.00 0.00", "Si6 | 2.19 2.10 0.69 | -0.03 -0.02 0.01 | 0.00 0.00", "Si7 | 2.15 -0.73 -2.14 | 0.01 -0.04 -0.01 | 0.03 0.00", "Si8 | 0.75 3.40 -0.75 | 0.00 -0.01 0.01 | 0.00 0.00", "Si9 | 0.75 0.69 -3.48 | 0.00 -0.01 0.02 | 0.00 0.00", "Si10 | 3.49 0.68 -0.74 | -0.02 -0.01 0.00 | 0.00 0.00", "Si11 | -0.57 2.00 3.31 | 0.00 0.03 0.03 | 0.04 0.00"]}, "curves_in_HSE06": {"columns": "x | Q in u½Å | the cell's energy in eV above its own minimum, of Au_Si–Li_i(-1) | of Au_Si–Li_i(-2). Brackets mark a point that the curve leaves out, as one charge's electrons are changing their state there or before it, and a dash one that wasn't obtained.", "points": ["-4.87 | -8.12 | 2.581 | –", "-3.54 | -5.90 | 1.392 | (1.922)", "-2.31 | -3.86 | 0.599 | 1.065", "-1.13 | -1.89 | 0.143 | 0.455", "0.00 | 0.00 | 0.000 | 0.102", "0.25 | 0.42 | 0.007 | 0.058", "0.50 | 0.83 | 0.027 | 0.026", "0.75 | 1.25 | 0.060 | 0.006", "1.00 | 1.67 | (0.104) | 0.000", "2.17 | 3.62 | (0.224) | 0.142", "3.40 | 5.67 | – | 0.602", "4.65 | 7.76 | – | 1.400", "5.97 | 9.97 | – | 2.597"]}, "host_crystal": {"primitive_cell_Å": ["0.0000 2.7221 -2.7221", "-2.7221 -2.7221 0.0000", "0.0000 2.7221 2.7221"], "supercell_matrix": [[-3, -6, -3], [-3, 0, 3], [-3, 0, -3]], "nearest_image_Å": 16.3, "means_over_directions_in_HSE06": {"optical_permittivity": 11.22, "static_permittivity": 11.2}, "masses_of_one_band_and_valley_in_HSE06": {"electron": {"density_of_states": 0.32, "harmonic_mean": 0.26}, "hole": {"density_of_states": 0.57, "harmonic_mean": 0.22}}}, "notes_on_the_results": {"notes_with_values_in_HSE06_unless_they_name_another_method": ["In HSE06 the range of the hole's barrier includes an extension from a point at which two orbitals seem to mix, which tends to be too high.", "In HSE06 and DD-r²SCAN the carrier changes its orbital on the defect between the minima. The curves keep to one orbital, so barriers beyond that change are less sure.", "In r²SCAN the level lies outside the gap, so one of the two charges would give up its carrier to a band."]}, "run_times": ["HSE06 relaxation and search for lower electronic states in our DFT code, 3 runs (217 atoms): 29 to 46 s each on one H100.", "HSE06 in our DFT code: both charges' relaxations, the points of both curves, and the searches for lower electronic states (217 atoms): 361 s on one H100.", "HSE06 relaxation of the perfect supercell, and band edges in the primitive cell, in our DFT code (216 atoms): 14 s on one H100.", "HSE06 electron–phonon couplings with the band edges in our DFT code (217 atoms): 266 s on one H100.", "DD-r²SCAN in our DFT code: both charges' relaxations, the points of both curves, and the searches for lower electronic states (217 atoms): 632 s on one H100.", "DD-r²SCAN relaxation of the perfect supercell, and band edges in the primitive cell, in our DFT code (216 atoms): 18 s on one H100.", "HISS in our DFT code: both charges' relaxations, the points of both curves, and the searches for lower electronic states (217 atoms): 363 s on one H100.", "HISS relaxation of the perfect supercell, and band edges in the primitive cell, in our DFT code (216 atoms): 37 s on one H200.", "r²SCAN in our DFT code: both charges' relaxations, the points of both curves, and the searches for lower electronic states (217 atoms): 4,264 s on 32 vCPUs (AMD EPYC 9755).", "r²SCAN relaxation of the perfect supercell, and band edges in the primitive cell, in our DFT code (216 atoms): 38 s on 32 vCPUs (AMD EPYC)."]}